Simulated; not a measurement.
{"series": "On LaCl₃(10-10), one La atom takes one dmae after another", "what_changes": "their number", "about": "These values are gathered from the members' own records, and the series may have further members that aren't given here. A pair of members is compared in the methods that have both. The methods disagree on it if two put it in opposite orders, each by more than any stated margin, and it's otherwise too close to tell if one is within that margin. Signs are counted likewise. A percentage is null where the mean size is within the margin. Agreement between methods doesn't show that they're right.", "quantities": [{"quantity": "the energy to take up the last ligand from its acid, in eV", "methods_and_checks": ["A model of a step in thermal atomic layer etching. Materials and reagents are varied systematically, so this pair needn't be a known or workable etch. Each value is the energy of its equation's right side less the left, so a large positive one is a very unfavourable step. What isn't in square brackets is a gas. Each gas is the one written molecule, though some would condense or form dimers, as those of Al and Ga do strongly. Plane-wave PAW DFT, with no zero-point terms. Learned potentials proposed the structures, r²SCAN+rVV10 converged them, and any other method is a single point on those. RPBE has no dispersion term, so can put a state that dispersion binds, as it does a large adsorbed molecule, far too high. This sort missed our check against the temperatures at which chlorosilanes and TiCl₄ begin to etch fluoride powders, which tests only an order. Over 17 cases, the energy of an atom's whole removal from one flat face in r²SCAN+rVV10 put 28 of 38 like pairs (74%) in the measured order, where the mark was 75% and chance gives 50%. Those cases rest on seven slabs, and no other ligand or sort of surface was tested. With two or more ligands on the atom, one search alone can miss a far lower form. "], "members": [{"member": "1", "note": "[surface] + Hdmae → [La with 1 dmae] + HCl. dmae is 2-dimethylaminoethoxide.", "r²SCAN+rVV10": -0.28, "HSE06-D3(BJ)": -0.23, "rev-vdW-DF2": -0.28, "RPBE": 0.45, "ωB97M-V": -0.36}, {"member": "2", "note": "[La with 1 dmae] + Hdmae → [La with 2 dmae] + HCl. dmae is 2-dimethylaminoethoxide.", "r²SCAN+rVV10": 0.02, "HSE06-D3(BJ)": 0.04, "rev-vdW-DF2": -0.01, "RPBE": 0.73, "ωB97M-V": -0.09}, {"member": "3", "note": "[La with 2 dmae] + Hdmae → [La with 3 dmae] + HCl. dmae is 2-dimethylaminoethoxide.", "r²SCAN+rVV10": 0.47, "HSE06-D3(BJ)": 0.57, "rev-vdW-DF2": 0.47, "RPBE": 1.5, "ωB97M-V": 0.38}], "agreement": {"margin": 0.03, "all methods but RPBE": {"on_each_member's_sign": {"agree": 2, "disagree": 1}, "on_each_pair's_order": {"agree": 3, "disagree": 0}}, "all methods": {"on_each_member's_sign": {"agree": 1, "disagree": 2}, "on_each_pair's_order": {"agree": 3, "disagree": 0}}, "HSE06-D3(BJ) against r²SCAN+rVV10": {"on_each_member's_sign": {"agree": 2, "disagree": 0, "too_close_to_tell": 1}, "on_each_pair's_order": {"agree": 3, "disagree": 0}, "mean_difference": 0.0567, "mean_absolute_difference_as_percent_of_the_mean_size": 22.1, "mean_absolute_difference_in_changes_between_members_as_percent_of_their_mean_size": 10.7}, "rev-vdW-DF2 against r²SCAN+rVV10": {"on_each_member's_sign": {"agree": 2, "disagree": 0, "too_close_to_tell": 1}, "on_each_pair's_order": {"agree": 3, "disagree": 0}, "mean_difference": -0.01, "mean_absolute_difference_as_percent_of_the_mean_size": 3.9, "mean_absolute_difference_in_changes_between_members_as_percent_of_their_mean_size": 4.0}, "ωB97M-V against r²SCAN+rVV10": {"on_each_member's_sign": {"agree": 2, "disagree": 0, "too_close_to_tell": 1}, "on_each_pair's_order": {"agree": 3, "disagree": 0}, "mean_difference": -0.0933, "mean_absolute_difference_as_percent_of_the_mean_size": 36.4, "mean_absolute_difference_in_changes_between_members_as_percent_of_their_mean_size": 4.0}, "RPBE against r²SCAN+rVV10": {"on_each_member's_sign": {"agree": 1, "disagree": 1, "too_close_to_tell": 1}, "on_each_pair's_order": {"agree": 3, "disagree": 0}, "mean_difference": 0.823, "mean_absolute_difference_as_percent_of_the_mean_size": 320.8, "mean_absolute_difference_in_changes_between_members_as_percent_of_their_mean_size": 42.7}}}, {"quantity": "the energy for the atom to leave with its ligands, in eV", "methods_and_checks": ["A model of a step in thermal atomic layer etching. Materials and reagents are varied systematically, so this pair needn't be a known or workable etch. Each value is the energy of its equation's right side less the left, so a large positive one is a very unfavourable step. What isn't in square brackets is a gas. Each gas is the one written molecule, though some would condense or form dimers, as those of Al and Ga do strongly. Plane-wave PAW DFT, with no zero-point terms. Learned potentials proposed the structures, r²SCAN+rVV10 converged them, and any other method is a single point on those. RPBE has no dispersion term, so can put a state that dispersion binds, as it does a large adsorbed molecule, far too high. This sort missed our check against the temperatures at which chlorosilanes and TiCl₄ begin to etch fluoride powders, which tests only an order. Over 17 cases, the energy of an atom's whole removal from one flat face in r²SCAN+rVV10 put 28 of 38 like pairs (74%) in the measured order, where the mark was 75% and chance gives 50%. Those cases rest on seven slabs, and no other ligand or sort of surface was tested. With two or more ligands on the atom, one search alone can miss a far lower form. "], "members": [{"member": "1", "note": "[La with 1 dmae] → [vacancy] + LaCl₂(dmae).", "r²SCAN+rVV10": 4.85, "HSE06-D3(BJ)": 5.02, "rev-vdW-DF2": 4.4, "RPBE": 1.76, "ωB97M-V": 5.4}, {"member": "2", "note": "[La with 2 dmae] → [vacancy] + LaCl(dmae)₂.", "r²SCAN+rVV10": 5.07, "HSE06-D3(BJ)": 5.25, "rev-vdW-DF2": 4.6, "RPBE": 1.47, "ωB97M-V": 5.71}, {"member": "3", "note": "[La with 3 dmae] → [vacancy] + La(dmae)₃.", "r²SCAN+rVV10": 5.13, "HSE06-D3(BJ)": 5.27, "rev-vdW-DF2": 4.6, "RPBE": 0.85, "ωB97M-V": 5.84}], "agreement": {"margin": 0.03, "all methods but RPBE": {"on_each_member's_sign": {"agree": 3, "disagree": 0}, "on_each_pair's_order": {"agree": 2, "disagree": 0, "too_close_to_tell": 1}}, "all methods": {"on_each_member's_sign": {"agree": 3, "disagree": 0}, "on_each_pair's_order": {"agree": 0, "disagree": 3}}, "HSE06-D3(BJ) against r²SCAN+rVV10": {"on_each_member's_sign": {"agree": 3, "disagree": 0}, "on_each_pair's_order": {"agree": 2, "disagree": 0, "too_close_to_tell": 1}, "mean_difference": 0.163, "mean_absolute_difference_as_percent_of_the_mean_size": 3.3, "mean_absolute_difference_in_changes_between_members_as_percent_of_their_mean_size": 14.3}, "rev-vdW-DF2 against r²SCAN+rVV10": {"on_each_member's_sign": {"agree": 3, "disagree": 0}, "on_each_pair's_order": {"agree": 2, "disagree": 0, "too_close_to_tell": 1}, "mean_difference": -0.483, "mean_absolute_difference_as_percent_of_the_mean_size": 9.6, "mean_absolute_difference_in_changes_between_members_as_percent_of_their_mean_size": 28.6}, "ωB97M-V against r²SCAN+rVV10": {"on_each_member's_sign": {"agree": 3, "disagree": 0}, "on_each_pair's_order": {"agree": 3, "disagree": 0}, "mean_difference": 0.633, "mean_absolute_difference_as_percent_of_the_mean_size": 12.6, "mean_absolute_difference_in_changes_between_members_as_percent_of_their_mean_size": 57.1}, "RPBE against r²SCAN+rVV10": {"on_each_member's_sign": {"agree": 3, "disagree": 0}, "on_each_pair's_order": {"agree": 0, "disagree": 3}, "mean_difference": -3.66, "mean_absolute_difference_as_percent_of_the_mean_size": 72.9, "mean_absolute_difference_in_changes_between_members_as_percent_of_their_mean_size": 425.0}}}, {"quantity": "the energy of the whole removal from this site, in eV", "methods_and_checks": ["A model of a step in thermal atomic layer etching. Materials and reagents are varied systematically, so this pair needn't be a known or workable etch. Each value is the energy of its equation's right side less the left, so a large positive one is a very unfavourable step. What isn't in square brackets is a gas. Each gas is the one written molecule, though some would condense or form dimers, as those of Al and Ga do strongly. Plane-wave PAW DFT, with no zero-point terms. Learned potentials proposed the structures, r²SCAN+rVV10 converged them, and any other method is a single point on those. RPBE has no dispersion term, so can put a state that dispersion binds, as it does a large adsorbed molecule, far too high. This sort missed our check against the temperatures at which chlorosilanes and TiCl₄ begin to etch fluoride powders, which tests only an order. Over 17 cases, the energy of an atom's whole removal from one flat face in r²SCAN+rVV10 put 28 of 38 like pairs (74%) in the measured order, where the mark was 75% and chance gives 50%. Those cases rest on seven slabs, and no other ligand or sort of surface was tested. With two or more ligands on the atom, one search alone can miss a far lower form. "], "members": [{"member": "1", "note": "[surface] + Hdmae → [vacancy] + LaCl₂(dmae) + HCl.", "r²SCAN+rVV10": 4.57, "HSE06-D3(BJ)": 4.8, "rev-vdW-DF2": 4.12, "RPBE": 2.21, "ωB97M-V": 5.04}, {"member": "2", "note": "[surface] + 2 Hdmae → [vacancy] + LaCl(dmae)₂ + 2 HCl.", "r²SCAN+rVV10": 4.81, "HSE06-D3(BJ)": 5.07, "rev-vdW-DF2": 4.31, "RPBE": 2.65, "ωB97M-V": 5.26}, {"member": "3", "note": "[surface] + 3 Hdmae → [vacancy] + La(dmae)₃ + 3 HCl.", "r²SCAN+rVV10": 5.35, "HSE06-D3(BJ)": 5.65, "rev-vdW-DF2": 4.78, "RPBE": 3.53, "ωB97M-V": 5.78}], "agreement": {"margin": 0.03, "all methods but RPBE": {"on_each_member's_sign": {"agree": 3, "disagree": 0}, "on_each_pair's_order": {"agree": 3, "disagree": 0}}, "all methods": {"on_each_member's_sign": {"agree": 3, "disagree": 0}, "on_each_pair's_order": {"agree": 3, "disagree": 0}}, "HSE06-D3(BJ) against r²SCAN+rVV10": {"on_each_member's_sign": {"agree": 3, "disagree": 0}, "on_each_pair's_order": {"agree": 3, "disagree": 0}, "mean_difference": 0.263, "mean_absolute_difference_as_percent_of_the_mean_size": 5.4, "mean_absolute_difference_in_changes_between_members_as_percent_of_their_mean_size": 9.0}, "rev-vdW-DF2 against r²SCAN+rVV10": {"on_each_member's_sign": {"agree": 3, "disagree": 0}, "on_each_pair's_order": {"agree": 3, "disagree": 0}, "mean_difference": -0.507, "mean_absolute_difference_as_percent_of_the_mean_size": 10.3, "mean_absolute_difference_in_changes_between_members_as_percent_of_their_mean_size": 15.4}, "ωB97M-V against r²SCAN+rVV10": {"on_each_member's_sign": {"agree": 3, "disagree": 0}, "on_each_pair's_order": {"agree": 3, "disagree": 0}, "mean_difference": 0.45, "mean_absolute_difference_as_percent_of_the_mean_size": 9.2, "mean_absolute_difference_in_changes_between_members_as_percent_of_their_mean_size": 5.1}, "RPBE against r²SCAN+rVV10": {"on_each_member's_sign": {"agree": 3, "disagree": 0}, "on_each_pair's_order": {"agree": 3, "disagree": 0}, "mean_difference": -2.11, "mean_absolute_difference_as_percent_of_the_mean_size": 43.0, "mean_absolute_difference_in_changes_between_members_as_percent_of_their_mean_size": 69.2}}}, {"quantity": "the energy of the whole removal from the bulk crystal, in eV", "methods_and_checks": ["A model of a step in thermal atomic layer etching. Materials and reagents are varied systematically, so this pair needn't be a known or workable etch. Each value is the energy of its equation's right side less the left, so a large positive one is a very unfavourable step. What isn't in square brackets is a gas. Each gas is the one written molecule, though some would condense or form dimers, as those of Al and Ga do strongly. Plane-wave PAW DFT, with no zero-point terms. Learned potentials proposed the structures, r²SCAN+rVV10 converged them, and any other method is a single point on those. RPBE has no dispersion term, so can put a state that dispersion binds, as it does a large adsorbed molecule, far too high. This sort missed our check against the temperatures at which chlorosilanes and TiCl₄ begin to etch fluoride powders, which tests only an order. Over 17 cases, the energy of an atom's whole removal from one flat face in r²SCAN+rVV10 put 28 of 38 like pairs (74%) in the measured order, where the mark was 75% and chance gives 50%. Those cases rest on seven slabs, and no other ligand or sort of surface was tested. With two or more ligands on the atom, one search alone can miss a far lower form. "], "members": [{"member": "1", "note": "[La's share of the crystal] + Hdmae → LaCl₂(dmae) + HCl.", "r²SCAN+rVV10": 3.13, "HSE06-D3(BJ)": 3.35, "rev-vdW-DF2": 2.8, "RPBE": 1.5, "ωB97M-V": 3.4}, {"member": "2", "note": "[La's share of the crystal] + 2 Hdmae → LaCl(dmae)₂ + 2 HCl.", "r²SCAN+rVV10": 3.38, "HSE06-D3(BJ)": 3.62, "rev-vdW-DF2": 2.99, "RPBE": 1.93, "ωB97M-V": 3.62}, {"member": "3", "note": "[La's share of the crystal] + 3 Hdmae → La(dmae)₃ + 3 HCl.", "r²SCAN+rVV10": 3.91, "HSE06-D3(BJ)": 4.21, "rev-vdW-DF2": 3.46, "RPBE": 2.81, "ωB97M-V": 4.13}], "agreement": {"margin": 0.03, "all methods but RPBE": {"on_each_member's_sign": {"agree": 3, "disagree": 0}, "on_each_pair's_order": {"agree": 3, "disagree": 0}}, "all methods": {"on_each_member's_sign": {"agree": 3, "disagree": 0}, "on_each_pair's_order": {"agree": 3, "disagree": 0}}, "HSE06-D3(BJ) against r²SCAN+rVV10": {"on_each_member's_sign": {"agree": 3, "disagree": 0}, "on_each_pair's_order": {"agree": 3, "disagree": 0}, "mean_difference": 0.253, "mean_absolute_difference_as_percent_of_the_mean_size": 7.3, "mean_absolute_difference_in_changes_between_members_as_percent_of_their_mean_size": 10.3}, "rev-vdW-DF2 against r²SCAN+rVV10": {"on_each_member's_sign": {"agree": 3, "disagree": 0}, "on_each_pair's_order": {"agree": 3, "disagree": 0}, "mean_difference": -0.39, "mean_absolute_difference_as_percent_of_the_mean_size": 11.2, "mean_absolute_difference_in_changes_between_members_as_percent_of_their_mean_size": 15.4}, "ωB97M-V against r²SCAN+rVV10": {"on_each_member's_sign": {"agree": 3, "disagree": 0}, "on_each_pair's_order": {"agree": 3, "disagree": 0}, "mean_difference": 0.243, "mean_absolute_difference_as_percent_of_the_mean_size": 7.0, "mean_absolute_difference_in_changes_between_members_as_percent_of_their_mean_size": 6.4}, "RPBE against r²SCAN+rVV10": {"on_each_member's_sign": {"agree": 3, "disagree": 0}, "on_each_pair's_order": {"agree": 3, "disagree": 0}, "mean_difference": -1.39, "mean_absolute_difference_as_percent_of_the_mean_size": 40.1, "mean_absolute_difference_in_changes_between_members_as_percent_of_their_mean_size": 67.9}}}]}